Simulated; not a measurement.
{"series": "OCCHCO*, on the clean faces of conductors", "what_changes": "the face", "about": "These values are gathered from the members' own records, and the series may have further members that aren't given here. A pair of members is compared in the methods that have both. The methods disagree on it if two put it in opposite orders, each by more than any stated margin, and it's otherwise too close to tell if one is within that margin. Signs are counted likewise. A percentage is null where the mean size is within the margin. Agreement between methods doesn't show that they're right.", "quantities": [{"quantity": "the energy of 2 H2O(g) + 3 CH4(g) → OCCHCO* + 7.5 H2(g), in eV", "methods_and_checks": ["Plane-wave PAW DFT. rev-vdW-DF2 made the structures and vibrations, from starts that learned potentials proposed, and r²SCAN+rVV10, optB88-vdW and RPBE are single points on those structures. optB88-vdW is close kin to rev-vdW-DF2, so their agreement shows little, and RPBE has no dispersion, so it binds large fragments too weakly. A star marks what is adsorbed. Each fragment is alone in its cell on a clean face, where a film that grows is crowded and rough. Energies are electronic, with no zero-point energy unless they say so. Against 9 binding energies of H, O and small molecules on Ru, Rh and Ir, derived from measurements, the mean absolute error was 0.33 eV (29% of the mean size) in rev-vdW-DF2, 0.49 (43%) in r²SCAN+rVV10, 0.33 (29%) in optB88-vdW and 0.29 (25%) in RPBE. In rev-vdW-DF2, all of them were too strong. RPBE's error is mostly that of NH₃ and two alkanes, which it binds too weakly or not at all. In rev-vdW-DF2, 7 differences between them of over 0.2 eV (0.61 on average) were 25% off, and 100% had the right sign. So rev-vdW-DF2 missed our pass mark (0.2 eV and 25%, with differences under 50% off and 85% right in sign). Trends between faces are barely tested. No measured case had a halogen, a precursor or a large ligand, or was on Mo or a compound."], "members": [{"member": "Co(0001)", "rev-vdW-DF2": 4.19, "r²SCAN+rVV10": 4.95, "optB88-vdW": 4.15, "RPBE": 5.92}, {"member": "Rh(100)", "rev-vdW-DF2": 3.75, "r²SCAN+rVV10": 4.08, "optB88-vdW": 3.68, "RPBE": 5.27}, {"member": "Ru(10-11)", "rev-vdW-DF2": 2.62, "r²SCAN+rVV10": 2.92, "optB88-vdW": 2.63, "RPBE": 4.39}], "agreement": {"margin": 0.05, "all methods but RPBE": {"on_each_member's_sign": {"agree": 3, "disagree": 0}, "on_each_pair's_order": {"agree": 3, "disagree": 0}}, "all methods": {"on_each_member's_sign": {"agree": 3, "disagree": 0}, "on_each_pair's_order": {"agree": 3, "disagree": 0}}, "r²SCAN+rVV10 against rev-vdW-DF2": {"on_each_member's_sign": {"agree": 3, "disagree": 0}, "on_each_pair's_order": {"agree": 3, "disagree": 0}, "mean_difference": 0.463, "mean_absolute_difference_as_percent_of_the_mean_size": 13.2, "mean_absolute_difference_in_changes_between_members_as_percent_of_their_mean_size": 29.3}, "optB88-vdW against rev-vdW-DF2": {"on_each_member's_sign": {"agree": 3, "disagree": 0}, "on_each_pair's_order": {"agree": 3, "disagree": 0}, "mean_difference": -0.0333, "mean_absolute_difference_as_percent_of_the_mean_size": 1.1, "mean_absolute_difference_in_changes_between_members_as_percent_of_their_mean_size": 5.1}, "RPBE against rev-vdW-DF2": {"on_each_member's_sign": {"agree": 3, "disagree": 0}, "on_each_pair's_order": {"agree": 3, "disagree": 0}, "mean_difference": 1.67, "mean_absolute_difference_as_percent_of_the_mean_size": 47.5, "mean_absolute_difference_in_changes_between_members_as_percent_of_their_mean_size": 15.9}}}]}